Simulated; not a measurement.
{"formula": "Ta2Al", "space_group": "I4_1/amd", "property": "relaxed structure and formation energy", "method": {"name": "r²SCAN", "program": "dft", "known_error": "On alloys and other crystals with few anions or none in our tests, it missed measured formation enthalpies by 0.05 eV per atom and volumes by 1.5% on average. Its competing phases and elements may have used any of our builds. Put on one zero, their energies agreed within 0.13 meV per atom in nine of ten, but about one magnetic run in fifty ended in another state."}, "notes": ["A learned potential took the relaxation's first steps, and DFT finished it. No distortion of lower symmetry was looked for, except any that an order of spins or orbitals brings, so the crystal may be unstable against one.", "The values with spin–orbit coupling rest on a further run, with no atom moved. All the others leave it out.", "The hull is built from a list of measured and predicted phases of these elements, in the same method. Most of those were relaxed by a learned potential and then loosely by DFT, which in a few left the potential's cell as it was.", "In our tests the cohesive energies of 22 transition metals missed by 0.4 eV per atom on average, and a compound carries its elements' errors in proportion.", "The states at the Fermi level are averaged over about 0.1 eV.", "A label such as Ta1 counts that element's sites, in the structure's order.", "The formation energy is relative to bcc Ta and fcc Al."], "values": {"formation_energy_eV_per_atom": -0.221, "energy_above_hull_meV_per_atom": 81, "cohesive_energy_eV_per_atom": 6.72, "band_gap_eV": 0.0, "states_at_fermi_level_per_eV_per_atom": 0.32, "unenhanced_sommerfeld_coefficient_mJ_per_K2_per_mol_of_atoms": 0.74, "density_g_per_cm3": 12.57, "volume_Å3_per_atom": 17.12, "magnetic_order": "none", "formation_energy_with_spin_orbit_eV_per_atom": -0.226, "band_gap_with_spin_orbit_eV": 0.0, "states_at_fermi_level_with_spin_orbit_per_eV_per_atom": 0.34, "dimensions_of_bonding": 3, "is_polar": false, "nearest_neighbours_Å": {"Ta–Al": 2.81, "Ta–Ta": 2.81}, "neighbours": {"Ta1": "8 Ta (4 at 2.81, 2 at 2.95 and 2 at 2.99 Å) and 4 Al (2 at 2.90 and 2 at 2.94 Å) [cuboctahedron]", "Ta2": "6 Al (4 at 2.81 and 2 at 2.93 Å) and 6 Ta (2 at 2.88, 2 at 2.95 and 2 at 2.99 Å) [cuboctahedron]", "Al": "10 Ta at 2.81 to 2.94 Å and 2 Al at 2.99 Å [cuboctahedron]"}, "lowest_mixture_of_other_formulas": [{"formula": "Ta3Al2", "space_group": "P4_132", "share_of_atoms": 0.5, "formation_energy_eV_per_atom": -0.304, "structure_is_by_analogy": true}, {"formula": "Ta11Al4", "space_group": "P2/m", "share_of_atoms": 0.5, "formation_energy_eV_per_atom": -0.219, "structure_is_from": "the Materials Project"}], "energy_above_that_mixture_meV_per_atom": 41}, "measured": ["Measured on Ta2Al (P42/mnm): band gap 0 eV (metallic, no gap).", "Measured on Ta2Al (P42/mnm): density 12.774 g/cm³ (X-ray).", "Measured on Ta2Al (P42/mnm): formation enthalpy -34.2 kJ/mol (298 K, Knudsen effusion mass spectrometry)."], "structure": {"origin_choice": 2, "cell": {"a": 3.972, "c": 26.044}, "sites": [["Ta", "8e", 0, 0.25, 0.1239], ["Ta", "8e", 0, 0.25, 0.79], ["Al", "8e", 0, 0.25, 0.2929]], "relaxed_in": "r²SCAN", "before_relaxation": {"source": "a calculated one from the Alexandria database", "space_group": "I4_1/amd", "origin_choice": 2, "cell": {"a": 3.99, "c": 26.127}, "sites": [["Ta", "8e", 0, 0.25, 0.1241], ["Ta", "8e", 0, 0.25, 0.79], ["Al", "8e", 0, 0.25, 0.293]]}}, "notes_on_the_results": {"notes": ["The crystal lies 81 meV per atom above another structure of this formula, one from the Materials Project in space group P4_2/mnm. That structure has a formation energy of −0.302 eV per atom and 17.0 Å³ per atom, and is listed with 30 atoms in its primitive cell. On its own mesh of k-points, that structure's gap is zero in r²SCAN.", "No lower state came from starting with parallel spins."]}, "run_times": {"relaxation_and_ground_state": ["The learned potential PET-MAD, first guess at the structure, which DFT may not use (12 atoms): 8 s on 4 vCPUs (AMD EPYC).", "r²SCAN single point, 5 runs (12 atoms): from 13 s (49 k-points, spin-polarised) to 37 s (484 k-points) on 4 vCPUs (Intel Xeon), summing to 2.1 min.", "r²SCAN relaxation (12 atoms, 200 k-points, 5 steps): 10 s on 16 vCPUs (Intel Xeon).", "r²SCAN single point with band energies (12 atoms, 200 k-points, bands at 119 k-points): 11 s on 16 vCPUs (Intel Xeon).", "r²SCAN single point with density of states (12 atoms, 144 k-points, 1,152-point k-mesh for the density of states): 10 s on 16 vCPUs (Intel Xeon).", "r²SCAN+SOC single point with density of states (12 atoms, 144 k-points, 1,152-point k-mesh for the density of states): 30 s on 16 vCPUs (Intel Xeon).", "Together these used 25 vCPU-minutes."]}}